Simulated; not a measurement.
{"film": "amorphous Ga–Zn oxide (Ga:Zn = 2:1)", "defect": "one added H", "method": "Plane-wave PAW DFT in VASP 6.6.1, with the potentials In_d, Ga_d_GW, Zn, O and H, at 450 eV, in a periodic amorphous cell of about 72 metal atoms, made self-consistent at the one k-point (¼, ¼, ¼). Each run begins with a rough one in PBEsol, which in a charged cell gives a BRMIX warning, as it starts from neutral atoms. Every run is a single point at a structure that r²SCAN relaxed in our DFT code, in a cell that a learned potential had quenched. A defect's structure is a minimum from a search about one site. It needn't be the lowest there, nor its charge the stable one. The cell has one defect for about 100 O, and a uniform background cancels any charge. Its O are matched to the perfect film's by the least movement, which also names any vacant site, and a distance from the defect is from the nearest of that site and its H. r²SCAN and LAK are meta-GGAs, and HSE06 is a screened hybrid. A shift is a core electron's binding energy, as XPS sees it, less its element's mean in the perfect cell. An initial-state shift has no hole, and is that of the depth of r²SCAN's 1s level, for the metals too. A shift with the hole comes from the cost in total energy of taking an electron from one atom's O 1s, In 3d, Ga 2p or Zn 2p shell and out of the cell, while the valence electrons relax, without spin, and the atoms and the other core electrons are held. That cost less the 1s level's depth is set against its mean over eight O, or two atoms of that metal, drawn at random from the perfect cell, and the difference is added to the initial-state shift. A defect's cell is aligned with the perfect one on the levels of the half of the atoms that lie furthest from the defect. The atoms described are any hydroxyl's O, the nearest metal to any H on metal and, where electrons are trapped, the nearby metal or pair of metals whose spheres gain most s electrons in r²SCAN. Beside an H, those must also match the metals that hold the electrons in our DFT code. If that leaves no O or no metal, the most changed one is added, which is that within 4 Å whose 1s level the defect moves most, up or down. In, Ga and Zn count as bonded to O within 2.65, 2.35 and 2.5 Å, and to H within 2.45, 2.2 and 2.25, and H to O within 1.3.", "film's_making": "The film is modelled by 8 cubic, periodic and stoichiometric cells of 168 atoms, with no surface and no hydrogen of their own. A learned potential cooled each from a melt, at 10 K/ps from 1,900 to 700 K, at no pressure. r²SCAN relaxed the cells to zero pressure, though a cube keeps a shear stress of about 1 GPa, and aged them: it put a vacancy (neutral, and +2) or a proton at each O, or a hydride beside each metal atom, relaxed, undid that and relaxed again, and kept any form that was over 0.04 eV lower with no O–O or metal–metal bond. A wider search can still find lower ones. A sputtered or ALD film isn't made so, and its structure may differ.", "known_errors": "An initial-state shift can have the wrong sign beside a defect: in our first 450 or so defects, r²SCAN's hole added 0.4 to 1.0 eV at a hydroxyl, and took 0.3 to 1.0 eV from a metal with trapped electrons, 0.2 ± 0.1 from a hydride's metal and 0.1 ± 0.2 from an O beside a vacancy. Beside a charged defect that was alone, with no free carriers, the shifts would be roughly 0.2 eV higher for each positive charge and lower for each negative one, which can be 100% of them, and that isn't added. The few drawn atoms leave the zero of the shifts with a hole unsure by about 0.04 eV, or 8% of a shift of 0.5 eV. In five defects' cells, a cutoff of 600 eV or four k-points moved r²SCAN's shifts by at most 0.01 eV, or 2% of their mean size. Between gases, such shifts were within about 5% of those of PySCF with all electrons, though each metal had only two or three gases. No larger cell was tried, and no second code has repeated a film.", "lab_check": "Against hydroxyls' measured O 1s shifts in eight crystalline hydroxides and oxyhydroxides, r²SCAN's were 14% (0.16 eV) off on average, mostly too small, which passes our bar of 25%. LAK's and HSE06's were 12% off. In amorphous InGaZnO₄, ZnGa₂O₄ and ZnAl₂O₄, seven separations of O 1s from a metal's line, less the same in that metal's own oxide, were 92% (0.23 eV) off in r²SCAN, which misses that bar, though the sources themselves scatter by 0.1 to 0.3 eV. The shifts of metal–metal bonds in GaSe and InSe had the right sign and were 33% too small, but are too few for a test. No shift at a vacancy or a hydride was checked.", "series": "XPS shifts: added H atoms in amorphous Ga–Zn oxide (Ga:Zn = 2:1)", "cell": {"name": "cell 4, site 103", "atoms_with_no_defect": "Ga48 Zn24 O96", "side_Å": 12.8, "film's_density_g/cm³": 5.08}, "charge": "−1", "hydrogen_is": "H on metal", "atoms_within_4_Å_of_the_defect_or_described_below,_by_their_numbers_in_this_cell,_xyz_in_Å": "H 168: 0.00 0.00 0.00; Ga 40: -1.01 0.32 1.11; O 93: 0.47 -2.15 -1.10; O 78: -1.57 0.35 -2.03; Ga 30: -0.96 -1.37 -2.00; O 103: -0.05 0.23 2.69; Ga 31: 2.19 -1.44 -0.84; O 92: -1.60 2.10 0.94; O 163: 1.07 1.89 -1.87; O 119: 2.89 0.24 -0.21; O 156: -2.45 -0.79 1.44; Ga 28: 2.30 1.99 -0.49; Zn 49: 1.43 -1.02 2.60; O 116: 2.28 -1.96 1.06; Zn 67: -2.09 2.34 -1.00; O 86: -2.01 -2.54 -1.00; Zn 53: -0.12 3.33 1.45; O 157: 1.73 3.15 0.77; Ga 23: -0.46 -3.67 -0.32; Ga 24: -3.27 -1.79 0.10; O 121: 2.17 -1.08 -2.86; Zn 55: 2.03 0.81 -3.15; O 113: -0.99 -3.55 1.47", "about_this_form": ["This form came from a search for H on metal, which usually isn't the lowest at this charge: in r²SCAN a hydroxyl beside a metal–metal bond is often lower.", "The film doesn't go back once this defect is undone, so its changes include a lasting rearrangement."], "atoms": [{"line": "O 1s of atom 121", "is": "the most changed O within 4 Å", "neighbours_(and_how_many_O_each_metal_has)": "Zn at 1.92 Å (4 O), Zn at 2.00 Å (4 O), Ga at 2.04 Å (5 O), Ga at 2.05 Å (5 O)", "from_the_defect_Å": 3.74, "in_the_perfect_film": "Ga at 1.99 Å (5 O), Zn at 1.99 Å (4 O), Ga at 2.02 Å (5 O), Zn at 2.13 Å (4 O)", "moved_from_there_Å": 0.94, "initial-state_shift_in_r²SCAN_eV": -0.09, "of_which_the_change_from_the_perfect_film_eV": -0.59, "shift_with_the_hole_eV": {"r²SCAN": -0.25, "LAK": -0.29, "HSE06": -0.27}}, {"line": "Ga 2p of atom 40", "is": "the nearest metal to an H on metal", "neighbours": "O at 1.84, 1.85 and 1.88 Å; H at 1.54 Å; nearest metal Zn at 3.11 Å", "from_the_defect_Å": 1.54, "in_the_perfect_film": "O at 1.83, 1.83, 1.84 and 1.88 Å; nearest metal Ga at 3.18 Å", "moved_from_there_Å": 0.23, "initial-state_shift_in_r²SCAN_eV": -0.25, "of_which_the_change_from_the_perfect_film_eV": -0.1, "shift_with_the_hole_eV": {"r²SCAN": -0.34, "LAK": -0.37, "HSE06": -0.38}}], "other_atoms_within_4_Å": {"columns": "the atom (and its neighbours), its distance from the defect in Å, its initial-state shift in r²SCAN, and the change in that from the perfect film, in eV", "rows": ["O 93 (Ga3) 2.46 -0.16 0.17", "O 78 (Ga2Zn) 2.59 -0.12 0.14", "Ga 30 (4 O, was 5 O) 2.61 0.00 -0.04", "O 103 (Ga2Zn) 2.71 -0.04 -0.06", "Ga 31 (5 O) 2.75 0.19 -0.28", "O 92 (GaZn3) 2.80 0.24 -0.17", "O 163 (Ga2Zn) 2.86 -0.26 0.03", "O 119 (Ga2Zn) 2.91 0.04 -0.18", "O 156 (Ga2Zn) 2.95 -0.08 0.05", "Ga 28 (4 O) 3.08 -0.33 0.02", "Zn 49 (4 O) 3.14 0.14 0.06", "O 116 (Ga2Zn) 3.18 0.01 -0.14", "Zn 67 (4 O) 3.29 -0.05 0.11", "O 86 (Ga3) 3.39 -0.11 -0.47", "Zn 53 (4 O) 3.64 -0.41 -0.02", "O 157 (Ga2Zn) 3.67 -0.27 -0.03", "Ga 23 (5 O, was 4 O) 3.71 0.07 -0.30", "Ga 24 (4 O) 3.73 -0.02 -0.18", "Zn 55 (4 O) 3.84 -0.20 -0.27", "O 113 (Ga2Zn) 3.97 0.21 -0.09"]}, "initial-state_shifts_in_r²SCAN_of_the_cell's_96_O": {"mean_change_from_the_perfect_film_of_the_12_within_4_Å_eV": -0.11, "greatest_eV": {"here": 0.86, "at_the_same_sites_in_the_perfect_film": 1.01}, "number_over_+0.8_eV": {"here": 1, "at_the_same_sites_in_the_perfect_film": 1}}, "rough_addition_to_the_shifts_beside_the_defect_if_it_were_alone,_with_no_background_or_free_carriers,_as_a_point_charge_in_the_film's_calculated_static_permittivity_eV": -0.25, "mean_seconds_for_one_hole_on_16_vCPUs,_with_the_last_two_starting_from_r²SCAN's_orbitals": {"the start in PBEsol": 257, "r²SCAN": 278, "LAK": 317, "HSE06": 2662}, "run_times": ["r²SCAN ground state, with core levels and field gradients, in VASP, 2 runs (168 to 169 atoms): 535 to 762 s each on 16 vCPUs (AMD EPYC, Intel Xeon).", "single points with a core hole in r²SCAN, then LAK, then HSE06, in VASP, 2 runs (169 atoms): 3,511 to 3,522 s each on 16 vCPUs (AMD EPYC).", "LAK ground state, with core levels and field gradients, in VASP (169 atoms): 543 s on 16 vCPUs (Intel Xeon).", "HSE06 ground state, with core levels and field gradients, in VASP (169 atoms): 3,269 s on 16 vCPUs (AMD EPYC)."]}